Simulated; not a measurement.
{"formula": "HoAuGe", "space_group": "P6_3mc", "property": "Seebeck coefficient against doping and temperature", "of": {"carriers": "holes"}, "method": {"name": "Boltzmann equation at a constant relaxation time, on HSE06's bands without spin–orbit coupling, as our own script fitted them to its levels and r²SCAN's", "program": "Our DFT code and BoltzTraP2 26.3.1", "known_error": "In our tests on five undoped semimetals at 300 K, it had the wrong sign in two, and missed the measured coefficients by 8 to 79 μV/K, while it gave another, Fe₂VAl, a false gap of about 1 eV. In later tests with our DFT code on ScAs and WSi₂, whose bands overlap by over 1 eV, it had the right signs, and missed their small coefficients by up to 7 μV/K. Our only test on a doped crystal whose bands overlap by over 0.1 eV in r²SCAN was Cu₃SbSe₄, which is really a semiconductor, and there it missed measured coefficients by up to 370 μV/K. Those tests were with spin–orbit coupling."}, "notes": ["BoltzTraP2 interpolated the bands from 716 k-points that symmetry leaves distinct, and misses further points near the edges by about 3 meV.", "Each mass is that of one parabolic band with as many holes and the same conductivity or Seebeck coefficient. Those are of the holes alone, and count the undoped crystal's own among them.", "The values without an axis are for grains of all orientations side by side.", "While one sign of carrier conducts, the coefficient depends on how the relaxation time changes with energy, and not on its length. The second set of values has scattering in proportion to the density of states, which in doped crystals missed measurements by more, nearly always falling short, and sometimes had the wrong sign. Among undoped semimetals it had the measured sign in CoSi, NbP, NbAs, TaAs and ScAs, but on r²SCAN's bands not in Fe₂VAl.", "Doping only moves the Fermi level in the static crystal's bands, which is crude at 10²¹ per cm³. Phonon drag and polarons are left out, and whether the crystal can be so doped or so heated isn't calculated.", "The remaining notes are on the crystal's structure and ground state.", "Ho is calculated as trivalent, with its 4f electrons held in the core, so their moment and levels are left out. Its PAW file is pslibrary's, regenerated with an added f projector that was set by agreement with VASP.", "The ground state's values with spin–orbit coupling are our DFT code's without it, plus the changes that VASP finds in r²SCAN, since our DFT code can't add it with our PAW files that hold 4f electrons in the core."], "caution": "Some of these results are doubtful; see the notes after them.", "values": {"net_doping_per_cm3": [1e+18, 1e+19, 1e+20, 1e+21], "seebeck_coefficient_microvolt_per_K": {"300 K": [-23, -22, -8, null], "600 K": [-27, -26, -9, null], "900 K": [-24, -22, -8, null]}, "seebeck_coefficient_with_scattering_by_density_of_states_microvolt_per_K": {"300 K": [114, 113, 85, null], "600 K": [78, 76, 55, null], "900 K": [53, 52, 39, null]}, "seebeck_coefficient_by_axis_microvolt_per_K": {"a": {"300 K": [-22, -21, -7, null], "600 K": [-24, -23, -7, null], "900 K": [-19, -18, -6, null]}, "c": {"300 K": [-32, -31, -15, null], "600 K": [-45, -43, -18, null], "900 K": [-47, -45, -21, null]}}, "conductivity_over_relaxation_time_1e18_per_ohm_m_s": {"300 K": [33, 32, 31, null], "600 K": [36, 36, 35, null], "900 K": [41, 41, 41, null]}, "conductivity_over_relaxation_time_by_axis_1e18_per_ohm_m_s": {"a": {"300 K": [42, 41, 39, null], "600 K": [46, 46, 45, null], "900 K": [52, 52, 51, null]}, "c": {"300 K": [14, 14, 13, null], "600 K": [16, 16, 16, null], "900 K": [20, 20, 19, null]}}, "undoped_seebeck_coefficient_microvolt_per_K": {"300 K": -23, "600 K": -27, "900 K": -24}, "undoped_seebeck_coefficient_with_scattering_by_density_of_states_microvolt_per_K": {"300 K": 114, "600 K": 78, "900 K": 53}, "undoped_seebeck_coefficient_by_axis_microvolt_per_K": {"a": {"300 K": -22, "600 K": -24, "900 K": -19}, "c": {"300 K": -32, "600 K": -45, "900 K": -48}}, "undoped_conductivity_over_relaxation_time_1e18_per_ohm_m_s": {"300 K": 33, "600 K": 36, "900 K": 41}, "undoped_conductivity_over_relaxation_time_by_axis_1e18_per_ohm_m_s": {"a": {"300 K": 42, "600 K": 46, "900 K": 52}, "c": {"300 K": 14, "600 K": 16, "900 K": 20}}, "undoped_carriers_of_each_sign_per_cm3": {"300 K": 1.4e+20, "600 K": 1.8e+20, "900 K": 2.3e+20}, "fermi_level_below_the_valence_band_top_eV": {"300 K": [0.57, 0.57, 0.6, null], "600 K": [0.61, 0.61, 0.64, null], "900 K": [0.66, 0.66, 0.69, null]}, "conductivity_mass_in_electron_masses": {"300 K": [0.16, 0.16, 0.17, null], "600 K": [0.17, 0.18, 0.18, null], "900 K": [0.2, 0.2, 0.21, null]}, "seebeck_mass_in_electron_masses": {"300 K": [0.19, 0.19, 0.19, null], "600 K": [0.19, 0.19, 0.2, null], "900 K": [0.2, 0.2, 0.21, null]}, "highest_power_factor_over_relaxation_time_1e10_W_per_m_K2_s": {"300 K": 1.1, "600 K": 4.9, "900 K": 11}, "doping_at_that_power_factor_per_cm3": {"300 K": 8e+20, "600 K": 9e+20, "900 K": 9e+20}, "seebeck_coefficient_at_that_power_factor_microvolt_per_K": {"300 K": 13, "600 K": 27, "900 K": 40}, "overlap_of_these_bands_eV": 0.6}, "structure": {"cell": {"a": 4.416, "c": 7.282}, "sites": [["Ho", "2a", 0, 0, 0], ["Au", "2b", "1/3", "2/3", 0.2083], ["Ge", "2b", "1/3", "2/3", 0.7927]], "relaxed_in": "r²SCAN", "starting_structure": "a measured one from the Crystallography Open Database"}, "ground_state": {"method": "r²SCAN", "program": "our DFT code", "energy_above_hull_meV_per_atom": 0, "magnetic_order_without_4f_moments": "none"}, "notes_on_the_results": {"notes": ["The bands are r²SCAN's, corrected by a fit to HSE06's own levels at 98 k-points. Near the edges the fit misses a point that is left out of it by about 24 meV, on average.", "The bands have an overlap of 0.60 eV, against an overlap of 0.43 eV in r²SCAN. A narrow gap or an overlap can change much with the method, and these results with it. The 4f electrons of Ho are held in the core. That leaves out their moments, which would scatter the carriers, and their levels, which may lie in the gap and trap them.", "Within 0.3 eV of their top, the valence bands have maxima at Γ (one valley, shared by 2 bands). Near the conduction band's bottom the fit misses one of HSE06's own levels by 37 meV.", "These bands leave out spin–orbit coupling, which our DFT code can't give with the PAW files that we made to hold 4f in the core. It would change the coefficient wherever it splits or moves a band's edge, and may well split the holes', which several bands share. In VASP's r²SCAN, the bands have an overlap of 0.42 eV with it, and an overlap of 0.41 eV without.", "If the real crystal has a gap, even HSE06 may leave it too narrow or closed, since the structure was relaxed without one, which can move the bonds that set it.", "The undoped crystal's own electrons and holes change the coefficient by 10 μV/K or more up to 10²⁰ per cm³ at 300 K, up to 10²⁰ at 600 K and up to 10²⁰ at 900 K, and the second set's often at heavier doping and lower temperature too. Those values, of which some even have their sign reversed, hang on the overlap, and on giving electrons and holes the same relaxation time.", "The undoped values hang on the overlap, and the coefficient above all on the assumption that electrons and holes have the same relaxation time. At 300, 600 and 900 K the two sets disagree even in its sign, so the bands alone don't settle it.", "A null Seebeck coefficient at one doping is where the Fermi level would lie over 0.5 eV beyond the overlap, which wasn't calculated.", "The highest power factor is sought among the dopings of 10¹⁷ to 10²¹ per cm³ that give the coefficient the carriers' own sign, and leave the Fermi level within 0.5 eV of the overlap. At 300, 600 and 900 K it is still rising at one of those limits. At 300, 600 and 900 K its coefficient is under 100 μV/K in size, so the carriers' own conduction of heat would leave a poor thermoelectric.", "The remaining notes are on the crystal's structure and ground state.", "Learned potentials relaxed some other structures of this formula and put them higher, and DFT didn't calculate them, so one may still be lower."]}, "run_times": {"this_property": ["Our DFT code, r²SCAN single point with band energies, 8 runs (6 atoms, 600 k-points): from 10 s (bands at 12 k-points) to 22 s (bands at 241 k-points) on 4 vCPUs (Intel Xeon), summing to 2.3 min.", "Gaussian-process model of a hybrid's correction to the bands, 5 runs: 2 to 3 s each on 4 vCPUs, summing to 12 s.", "Our DFT code, HSE06 single point with band energies, 4 runs (6 atoms, 75 k-points, light settings): from 1.9 min (bands at 20 k-points) to 3.1 min (bands at 28 k-points) on 16 vCPUs (AMD EPYC), summing to 9.4 min.", "BoltzTraP2, band interpolation and Boltzmann transport (6 atoms, 10 bands, 716 irreducible k-points): 31 s on 4 vCPUs (Intel Xeon).", "BoltzTraP2, band interpolation and search for valleys (6 atoms, 10 bands, 716 irreducible k-points): 28 s on 4 vCPUs (Intel Xeon).", "Together these used 2.7 vCPU-hours."]}}